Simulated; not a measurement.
{"formula": "La3Ir2Cu2Si4", "space_group": "Immm", "property": "electric field gradients and quadrupole couplings", "method": {"name": "r²SCAN", "program": "dft", "known_error": "These runs use's own PAW data, which differ from the ground state's."}, "notes": ["The gradients are for atoms at rest. Vzz is the tensor's principal value of largest size. A coupling is the size of eQVzz/h, for the isotope's tabulated quadrupole moment Q (Stone, IAEA, INDC(NDS)-0833, 2021). A site's number counts its element's sites in the structure's order.", "Spin–orbit coupling is left out, which can move the gradients at and beside Ir. In our tests it moved some heavy elements' by next to nothing, and Bi's in Bi₂Se₃ by over half."], "structure": {"cell": {"a": 4.144, "b": 4.213, "c": 24.47}, "sites": [["La", "2a", 0, 0, 0], ["La", "4j", 0.5, 0, 0.1467], ["Ir", "4i", 0, 0, 0.2492], ["Cu", "4j", 0.5, 0, 0.4025], ["Si", "4i", 0, 0, 0.4502], ["Si", "4j", 0.5, 0, 0.3016]], "relaxed_in": "r²SCAN", "starting_structure": "a calculated one from the Open Quantum Materials Database"}, "values": {"sites": {"La1": {"Vzz_1e21_V_per_m2": 4.82, "asymmetry": 0.08, "isotope": "139La", "quadrupole_coupling_size_MHz": 24.0, "highest_NQR_line_MHz": 5.14}, "La2": {"Vzz_1e21_V_per_m2": 7.96, "asymmetry": 0.43, "isotope": "139La", "quadrupole_coupling_size_MHz": 39.6, "highest_NQR_line_MHz": 8.33}, "Ir": {"Vzz_1e21_V_per_m2": -5.26, "asymmetry": 0.33, "Vzz_axis": "along c", "isotope": "191Ir", "quadrupole_coupling_size_MHz": 104, "highest_NQR_line_MHz": 52.9}, "Cu": {"Vzz_1e21_V_per_m2": 7.04, "asymmetry": 0.28, "isotope": "63Cu", "quadrupole_coupling_size_MHz": 37.5, "highest_NQR_line_MHz": 19.0}, "Si1": {"Vzz_1e21_V_per_m2": 2.71, "asymmetry": 0.06}, "Si2": {"Vzz_1e21_V_per_m2": -0.75, "asymmetry": 0.24}}}, "ground_state": {"method": "r²SCAN", "program": "dft", "energy_above_hull_meV_per_atom": 0, "magnetic_order": "none"}, "notes_on_the_results": {"notes": ["By Löwdin's projections in the DFT code, Ir's d orbitals hold 8.05 electrons, and dxy + dx²−y² − (dxz + dyz)/2 − dz² is −0.19, with z along the axis of Vzz. These counts move charge from anions to cations, so they compare only between sites with like neighbours, and to about 0.03 electron. A positive imbalance makes Vzz more positive, but uneven p orbitals, which aren't counted, often outweigh it.", "The gradient at Ir is less sure than the known error says.", "At La1, La2, Cu, Si1 and Si2, a coarser mesh of k-points may change the gradient by up to a quarter, or by 0.04 × 10²¹ V/m² where it is small."]}, "run_times": {"this_property": ["r²SCAN single point with electric field gradients (11 atoms, 880 k-points): 2.3 min on 4 vCPUs (Intel Xeon).", "r²SCAN single point with electric field gradients on a coarser k-mesh as a check (11 atoms, 400 k-points): 56 s on 4 vCPUs (Intel Xeon).", "r²SCAN single point (11 atoms, 400 k-points): 44 s on 4 vCPUs (AMD EPYC).", "Together these used 16 vCPU-minutes."]}}